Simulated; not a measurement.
{"formula": "BaCuTiSe3", "space_group": "Cmcm", "property": "orbital make-up of the electronic states", "method": {"name": "r²SCAN, with Löwdin's projections of the states", "program": "our DFT code", "known_error": "In our tests on 61 crystals, our DFT code and VASP agreed within 0.05 eV on a centre and 1 point on a share nine times in ten, but another choice of orbitals often changes a share by 10 to 60% of itself, and typically moves a centre by 0.1 eV, or by 0.3 for an early metal's d and 0.7 for a metal's p."}, "notes": ["Our DFT code projects the states on free atoms' orbitals, made orthogonal by Löwdin's method, and our own script averages over energy, so counts and shares are approximate.", "A shell's centre is the mean energy of the middle 80% of its filled states, over all its element's atoms, and its marks are the means around their 10% and 90% points. Its count includes its share of the bonds, so a formally empty shell has one too.", "Energies are from the valence-band top, and states are counted down to −12 eV, or −17 for Ba 5p, Ti 3d and Se 4p. A shell may have gaps between its marks, so its centre is a mean and needn't be a level. Weight in a distant band can pull a mark far out, and the centre too.", "The shares of the highest filled and the lowest empty state are means over any states that are degenerate with them. Those within 0.3 eV can differ, since a flatter band nearby can outweigh that state.", "The rest of the states lies in shells that aren't named, such as most elements' outer s, or in no orbital, as between the atoms. Most metals' empty p shells aren't projected on, so their neighbours' counts and shares take in part of that weight.", "The empty d shell of Ba is projected on for the shares, and not for the counts.", "The d shell of Ba is wide enough to take in part of the neighbours' states, so its weight in the filled states can be too high.", "These states are calculated without spin–orbit coupling, which would split Ba 5p and Se 4p.", "The remaining notes are on the crystal's structure and ground state.", "r²SCAN can choose the wrong magnetic order, or give one to a crystal that really has none."], "caution": "The crystal's structure or ground state is in some doubt; see the notes after the results.", "values": {"filled_shells": {"Ba 5p": {"electrons_per_atom": 6.0, "centre_eV": -13.56, "lower_mark_eV": -14.4, "upper_mark_eV": -12.7}, "Cu 3d": {"electrons_per_atom": 9.7, "centre_eV": -2.59, "lower_mark_eV": -4.0, "upper_mark_eV": -1.2}, "Ti 3d": {"electrons_per_atom": 2.7, "centre_eV": -2.08, "lower_mark_eV": -5.8, "upper_mark_eV": -0.1}, "Se 4p": {"electrons_per_atom": 5.0, "centre_eV": -3.35, "lower_mark_eV": -5.2, "upper_mark_eV": -1.2}}, "shares_within_0.3_eV_of_the_valence_band_top_percent": {"Ti 3d": 78, "Se 4p": 16, "Cu 3d": 2, "Ba 5d": 2, "the rest": 2}, "shares_within_0.3_eV_of_the_conduction_band_bottom_percent": {"Ti 3d": 88, "Se 4p": 6, "Cu 3d": 2, "Ba 5d": 1, "the rest": 4}, "shares_of_the_highest_filled_state_percent": {"Ti 3d": 71, "Se 4p": 25, "Cu 3d": 2, "Ba 5d": 1, "the rest": 2}, "shares_of_the_lowest_empty_state_percent": {"Ti 3d": 94, "Ba 5d": 1, "Se 4p": 1, "the rest": 4}, "other_spins_edge_below_the_valence_band_top_eV": 0.27, "other_spins_edge_above_the_conduction_band_bottom_eV": 0.52, "top_and_bottom_have_opposite_spins": false}, "structure": {"cell": {"a": 4.044, "b": 13.831, "c": 9.988}, "sites": [["Ba", "4c", 0, 0.2474, 0.25], ["Cu", "4c", 0, 0.5309, 0.25], ["Ti", "4a", 0, 0, 0], ["Se", "4c", 0, 0.9338, 0.25], ["Se", "8f", 0, 0.3743, 0.5486]], "relaxed_in": "r²SCAN", "starting_structure": "a calculated one from the Alexandria database"}, "ground_state": {"method": "r²SCAN", "program": "our DFT code", "energy_above_hull_meV_per_atom": 49, "magnetic_order": "ferromagnetic", "kind_of_order_is_decided_in_this_method": false}, "notes_on_the_results": {"notes": ["The highest energy at which Ba 5p holds most of the states is −13.17 eV, with no empty range between that and the next filled states.", "The remaining notes are on the crystal's structure and ground state.", "The magnetic order is undecided, since the lowest states are too close to rank with confidence.", "Without a U, the gap in r²SCAN of a compound with moments on an open d shell can be several times too narrow."]}, "run_times": {"this_property": ["Our DFT code, r²SCAN single point with density of states, 2 runs (12 atoms, 192 k-points, 1,176-point k-mesh for the density of states, spin-polarised): 64 s to 2.5 min each on 16 vCPUs.", "Of these, the runs added for the analysis of the shells (methods run: r²SCAN) used 40 vCPU-minutes.", "Of these, the runs added for the analysis of the band edges (methods run: r²SCAN) used 17 vCPU-minutes.", "A calculation may also rest on runs that weren't added for it."]}}